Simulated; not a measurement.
{"formula": "Ca3Ti2O7", "space_group": "Imm2", "property": "band gap under pressure", "method": {"name": "r²SCAN, from cells of slightly less and more volume with the shape and atoms relaxed, at 0 K", "program": "dft", "known_error": "In our tests of r²SCAN on nine mostly stiff crystals without moments, the gap's dE/d ln V was on average 1.0 eV from the measured one and its dE/dP 7 meV per GPa, though a soft crystal's error per GPa can be many times that."}, "notes": ["The remaining notes are on the crystal's structure and ground state.", "The gap in r²SCAN is typically 20 to 30% too narrow, by our tests."], "caution": "Some of these results are doubtful; see the notes after them.", "values": {"gap_slope_with_pressure_meV_per_GPa": null, "gap_slope_with_log_volume_eV": null, "least_direct_gap_slope_with_log_volume_eV": null, "hydrostatic_bulk_modulus_GPa": 128}, "structure": {"cell": {"a": 3.84, "b": 19.425, "c": 3.882}, "sites": [["Ca", "2a", 0, 0, 0], ["Ca", "4d", 0, 0.1851, 0.0416], ["Ti", "4d", 0, 0.3991, 0.0499], ["O", "2b", 0, 0.5, 0.0966], ["O", "4d", 0, 0.0986, 0.5791], ["O", "4d", 0, 0.3004, 0.0902], ["O", "4d", 0, 0.4007, 0.5739]], "relaxed_in": "r²SCAN", "starting_structure": "a calculated one from the Alexandria database"}, "ground_state": {"method": "r²SCAN", "program": "dft", "energy_above_hull_meV_per_atom": 45, "band_gap_eV": 2.64, "magnetic_order": "none"}, "notes_on_the_results": {"notes": ["With 2% less and more volume (steps of 0.02 in ln V), and the shape and atoms relaxed, the pressure changes by +2.81 and −2.30 GPa, which is a bulk modulus of 128 GPa. Each 1% of volume changes a by 0.24%, b by 0.18% and c by 0.58%.", "The r²SCAN gap changes by −147 meV when squeezed and by +163 meV when stretched. Those make no single slope. The squeezed side alone gives a dE/d ln V of 7.36 eV and the stretched side 8.17, and neither counts as a result.", "The least direct gap changes by −167 meV when squeezed and by +187 meV when stretched. Those make no single slope. The squeezed side alone gives a dE/d ln V of 8.34 eV and the stretched side 9.36, and neither counts as a result.", "The remaining notes are on the crystal's structure and ground state.", "Another structure of this formula, one from the Materials Project in space group Cmc2_1, lies 35 meV per atom below the crystal."]}, "run_times": {"this_property": ["r²SCAN relaxation in a fixed cell, 8 runs (12 atoms, 256 k-points): from 9 s (5 steps) to 22 s (6 steps) on 16 vCPUs (AMD EPYC), summing to 1.9 min.", "r²SCAN single point with band energies, 3 runs (12 atoms, bands at 50 k-points): from 15 s (60 k-points) to 25 s (64 k-points) on 4 vCPUs, summing to 65 s.", "Together these used 35 vCPU-minutes."]}}